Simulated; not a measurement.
{"formula": "MgMnB2O5", "space_group": "P-1", "property": "electronic permittivity and Born charges", "method": {"name": "HSE06 perturbation theory, with the ions held, on the structure from r²SCAN+U (U = 1.7 eV on Mn), in its magnetic order", "program": "dft", "known_error": "In our tests of HSE06 on 15 magnetic insulators, beside four in which it gave no value or didn't finish, the electronic permittivity was typically 6% from the measured one, and no crystal's mean error was much over 10%, except in two compounds of Eu, whose values were 20 and 51% too high."}, "notes": ["The indices and the reflectance, at normal incidence, hold well below the gap and above the vibrations, and the polarisability is by Clausius and Mossotti's relation. A single permittivity is a mean over directions, and the single index and the reflectance follow from the mean electronic permittivity. The principal indices are listed lowest first, and the birefringence is their spread.", "Tensors have x along a and y in the plane of a and b, and a Born tensor is that of the atom at its site's listed position, with a row for each direction of the field. An element's sites are numbered in the structure's order.", "The structure's stability wasn't tested in HSE06.", "The remaining notes are on the crystal's structure and ground state.", "In our tests on oxides of divalent Mn or Ni, the gap in r²SCAN with a U was mostly too narrow, by up to 1.8 eV.", "r²SCAN+U can choose the wrong magnetic order, or give one to a crystal that really has none."], "structure": {"cell": {"a": 3.18, "b": 6.181, "c": 9.411, "alpha": 104.24, "beta": 89.98, "gamma": 92.13}, "sites": [["Mg", "2i", 0.2316, 0.3699, 0.0987], ["Mn", "2i", 0.2527, 0.7826, 0.6375], ["B", "2i", 0.3168, 0.3196, 0.6536], ["B", "2i", 0.3256, 0.8793, 0.165], ["O", "2i", 0.2117, 0.0905, 0.174], ["O", "2i", 0.2432, 0.2822, 0.5085], ["O", "2i", 0.2644, 0.52, 0.7512], ["O", "2i", 0.2645, 0.6953, 0.0519], ["O", "2i", 0.4681, 0.1407, 0.7044]], "relaxed_in": "r²SCAN+U (U = 1.7 eV on Mn)", "starting_structure": "a calculated one from the Materials Project"}, "values": {"electronic_permittivity": 2.89, "refractive_index": 1.7, "principal_refractive_indices": [1.648, 1.715, 1.734], "birefringence": 0.086, "reflectance_below_the_gap": 0.067, "electronic_polarisability_Å3_per_formula_unit": 8.26, "electronic_permittivity_tensor": [[2.78, -0.08, 0.07], [-0.08, 2.93, 0.06], [0.07, 0.06, 2.95]], "born_charges_e": [{"site": "Mg", "mean": 2.24, "tensor": [[2.11, -0.01, 0.01], [-0.01, 2.2, 0], [-0.03, 0, 2.42]]}, {"site": "Mn", "mean": 2.31, "tensor": [[2.42, 0.05, 0], [0.06, 2.28, 0.18], [0.02, 0.13, 2.23]]}, {"site": "B1", "mean": 2.18, "tensor": [[1.14, -0.6, 0.21], [-0.6, 2.61, 0.17], [0.3, -0.15, 2.79]]}, {"site": "B2", "mean": 2.19, "tensor": [[1.45, -0.47, 0.61], [-0.51, 2.66, 0.17], [0.49, 0.58, 2.46]]}, {"site": "O1", "mean": -1.83, "tensor": [[-1.56, 0.33, 0], [0.33, -2.36, -0.12], [0.01, -0.17, -1.56]]}, {"site": "O2", "mean": -1.76, "tensor": [[-1.61, 0.05, -0.19], [0.08, -1.17, -0.04], [-0.19, 0.03, -2.5]]}, {"site": "O3", "mean": -1.78, "tensor": [[-1.29, 0.2, 0.08], [0.18, -2.21, -0.39], [0.07, -0.33, -1.85]]}, {"site": "O4", "mean": -1.79, "tensor": [[-1.35, -0.03, -0.15], [0, -1.79, -0.47], [-0.1, -0.61, -2.23]]}, {"site": "O5", "mean": -1.76, "tensor": [[-1.31, 0.48, -0.57], [0.46, -2.22, 0.51], [-0.57, 0.52, -1.75]]}]}, "ground_state": {"method": "r²SCAN+U", "program": "dft", "energy_above_hull_meV_per_atom": 0, "magnetic_order": "antiferromagnetic"}, "run_times": {"this_property": ["HSE06 single point (36 atoms, 8 k-points, spin-polarised): 31 s on 16 vCPUs (AMD EPYC).", "HSE06 DFPT permittivity and Born charges with their ground state (36 atoms, 8 k-points, further k-points of its own for the field's response, spin-polarised): 4.1 min on 32 vCPUs (AMD EPYC).", "Together these used 2.3 vCPU-hours."]}}